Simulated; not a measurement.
{"formula": "CsAgLaCl5", "space_group": "C2/c", "property": "spin–orbit splittings at the band edges", "method": {"name": "r²SCAN with spin–orbit coupling", "program": "dft", "known_error": "In our tests on 11 semiconductors with no atom heavier than tellurium, r²SCAN's split-off energies were typically 5% under the measured ones (in Carrier and Wei, arXiv:cond-mat/0403409), while its gaps are usually too narrow, and its spin splittings have had only one test against measurement (Sakano et al., arXiv:1205.3005)."}, "notes": ["The bands, and so the gap, were made self-consistent with spin–orbit coupling, with no atom moved.", "The crystal has an inversion, which with time reversal keeps every level twofold, so no band's spins are split.", "The remaining notes are on the crystal's structure and ground state.", "r²SCAN+rVV10 puts Cu's and Ag's filled d levels too high, so such a compound's gap is typically 1 to 2 eV too narrow, and can close."], "values": {"r²SCAN_gap_without_the_coupling_eV": 3.95, "r²SCAN_gap_with_the_coupling_eV": 3.85, "valence_top_at": "Γ", "conduction_bottom_at": "Γ", "valence_spin_splitting_meV": 0, "valence_spin_splitting_coefficient_α_eV_Å": 0, "conduction_spin_splitting_meV": 0, "conduction_spin_splitting_coefficient_α_eV_Å": 0}, "structure": {"cell": {"a": 8.737, "b": 12.562, "c": 10.223, "beta": 106.76}, "sites": [["Cs", "4e", 0, 0.3569, 0.25], ["Ag", "4e", 0, 0.6727, 0.25], ["La", "4a", 0, 0, 0], ["Cl", "4e", 0, 0.0872, 0.25], ["Cl", "8f", 0.1086, 0.1999, 0.5988], ["Cl", "8f", 0.1845, 0.4314, 0.9541]], "relaxed_in": "r²SCAN+rVV10", "starting_structure": "a calculated one from the Alexandria database"}, "ground_state": {"method": "r²SCAN+rVV10", "program": "dft", "energy_above_hull_meV_per_atom": 94, "magnetic_order": "none"}, "notes_on_the_results": {"notes": ["Without the coupling, neither edge is a threefold level that lies clear of the other bands, so no split-off energy is given."]}, "run_times": {"this_property": ["r²SCAN single point (16 atoms, 18 k-points): 17 s on 4 vCPUs (Intel Xeon).", "r²SCAN single point (16 atoms, 84 k-points): 17 s on 16 vCPUs (Intel Xeon).", "r²SCAN single point with band energies (16 atoms, 18 k-points, bands at 54 k-points): 9 s on 16 vCPUs (AMD EPYC).", "r²SCAN single point with band energies (16 atoms, 18 k-points, bands at 5 k-points): 18 s on 4 vCPUs (Intel Xeon).", "r²SCAN+SOC single point with band energies (16 atoms, 18 k-points, with a search for the band edges over many further k-points): 28 s on 16 vCPUs (Intel Xeon).", "Together these used 17 vCPU-minutes."]}}